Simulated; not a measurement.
{"formula": "LaY2Bi3", "space_group": "P-3m1", "property": "plasma frequency and Fermi velocity", "method": {"name": "r²SCAN+rVV10", "program": "The DFT code and BoltzTraP2 26.3.1", "known_error": "In our tests on 28 metals, its plasma frequencies missed the measured ones by 13% in the median and were mostly too high, most of all in the magnets Fe and FeSn, at 1.7 and 2.6 times the measured."}, "notes": ["BoltzTraP2 interpolated the bands from 303 irreducible k-points. The sums over the Fermi surface are at 300 K, without spin–orbit coupling. The plasma frequency is Drude's, unscreened. All electrons are taken to have one mean free path λ, which isn't calculated. Correlations that make electrons heavier are left out."], "structure": {"cell": {"a": 4.53, "c": 11.085}, "sites": [["La", "1a", 0, 0, 0], ["Y", "2d", "1/3", "2/3", 0.339], ["Bi", "1b", 0, 0, 0.5], ["Bi", "2d", "1/3", "2/3", 0.822]], "relaxed_in": "r²SCAN+rVV10", "starting_structure": "a calculated one from the Open Quantum Materials Database"}, "values": {"plasma_frequency_eV": 1.81, "rms_fermi_velocity_1e5_m_per_s": 6.1, "resistivity_times_mean_free_path_1e-16_ohm_m2": 93.0, "lowest_plasma_frequency_eV": 1.8, "highest_plasma_frequency_eV": 1.82, "resistivity_times_mean_free_path_along_best_axis_1e-16_ohm_m2": 92.7, "resistivity_times_mean_free_path_along_worst_axis_1e-16_ohm_m2": 93.5}, "ground_state": {"method": "r²SCAN+rVV10", "program": "dft", "energy_above_hull_meV_per_atom": 6, "magnetic_order": "none"}, "notes_on_the_results": {"notes": ["The plasma frequency is 1.82 eV in the ab plane and 1.80 along c, with a root mean square of 1.81. On their own k-mesh, these sums have 0.11 states per eV and atom at the Fermi level.", "The resistivity times λ is 92.7 × 10⁻¹⁶ Ω m² in the ab plane and 93.5 along c, with a harmonic mean of 93.0.", "The remaining notes are on the crystal's structure and ground state.", "Spin–orbit coupling takes the ground state's density of states at the Fermi level from 0.11 to 0.16 per eV per atom."]}, "run_times": {"this_property": ["r²SCAN+rVV10 single point with band energies (6 atoms, 243 k-points, bands at 54 k-points): 11 s on 4 vCPUs (AMD EPYC).", "r²SCAN+rVV10 single point with band energies, 4 runs (6 atoms, 243 k-points): from 8 s (bands at 119 k-points) to 11 s (bands at 303 k-points) on 16 vCPUs (AMD EPYC), summing to 38 s.", "BoltzTraP2, band interpolation and Boltzmann transport, 3 runs (6 atoms, 4 bands): from 3 s (54 irreducible k-points) to 4 s (119 irreducible k-points) on 4 vCPUs (Intel Xeon), summing to 10 s.", "Together these used 12 vCPU-minutes."]}}